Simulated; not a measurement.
{"material": "amorphous SiO₂/largely crystalline HfO₂ with an oxide layer of 75% Ti and 25% In", "family": "dipole layers between amorphous silica and largely crystalline hafnia", "design": {"dopant": "In", "codopant": "Ti", "share": 75}, "added_cations_1e14_per_cm2": {"In": 1.81, "Ti": 5.44}, "method": "Learned potentials made this structure. NEP89 quenched the two films, and PET-MAD relaxed them, and then, with every mass set to 25 u, melted the middle of the stack at 5000 K, held it at 3200 K for 4.5 ps, cooled it to 1400 K in 9 ps and then to 100 K, and relaxed it. r²SCAN at 500 eV (PAW, Γ point, dipole correction) then relaxed it for up to 12 steps, towards 0.12 eV/Å. Atoms tagged 0 stayed where the potentials put them, and those tagged 2 moved as one body. The undoped stacks' and crystalline oxides' values were calculated beforehand in the DFT code, with the same PAW files. A threshold shift is the vacuum step of a blank, which is the same stack with a layer of HfO₂, less this stack's.", "check_against_measurements": "This method missed its check: for six elements, differences between mean shifts were 0.32 V off, where 0.25 was allowed and predicting no change gives 0.44. That supports a large change's direction, and not its size. The other quantities are unchecked. No measured shift was compared for In. Measured with Ti alone, in other stacks: about +0.25 V for 1 nm of its oxide (Maeng et al., Applied Physics Letters 96, 082905, 2010).", "limits": "There is no silicon channel, gate metal or fixed charge, and the layer was put at the interface by hand. The potentials have no explicit long-range electrostatics. PET-MAD's energies favour large dipoles more than r²SCAN's do, so it probably exaggerates differences between layers. The slab's free faces can set its gap. The melt's height is fixed by an assumed volume for each oxide, which the added thickness mostly repeats.", "note": "This is one small glass. Its step scatters from glass to glass by 0.6 to 1.2 V, depending on the layer, so only the mean of many is a prediction. A state's shares are as the DFT code divides it among the atoms, and another division would give other shares.", "zero_of_the_shifts": "The blank only adds HfO₂ to HfO₂, which should shift nothing, yet its vacuum step lies 0.26 ± 0.05 V from that of the stack with no layer, for an unknown cause. So the zero of these shifts is unsure by about that much, and those from the blank were mostly more negative than the measured ones. This layer's mean shift is negative from the blank and positive from the stack with no layer, so the calculation doesn't show which way it moves a threshold.", "threshold_shift_of_all_cells_V": {"mean": -0.133, "standard_error": 0.06, "cells": 127, "mean_from_the_stack_with_no_layer": 0.128}, "r2SCAN": {"vacuum_step_hafnia_less_silica_eV": -0.58, "slab_gap_eV": 3.214, "highest_filled_state_shares": {"O": 0.94, "Si": 0.0, "Hf": 0.05, "Ti": 0.0, "In": 0.0}, "lowest_empty_state_shares": {"O": 0.23, "Si": 0.01, "Hf": 0.05, "Ti": 0.71, "In": 0.01}, "threshold_shift_V": -1.095, "largest_force_left_eV_per_angstrom": 0.108, "dopants": {"In": {"effective_coordination_number": 3.85, "oxygen_bond_angstrom": 2.056, "share_of_its_oxygens_on_Si": 0.12, "share_of_its_oxygens_on_Hf": 0.62}, "Ti": {"effective_coordination_number": 5.01, "oxygen_bond_angstrom": 1.904, "share_of_its_oxygens_on_Si": 0.37, "share_of_its_oxygens_on_Hf": 0.67}}, "Si_O_Si_bridges": 41, "oxygens_on_one_Si": 13, "O_O_bonds": 0}, "structure_from_the_learned_potentials": {"cell_angstrom": [10.5, 10.5, 29.0], "elements": "O O O Si O O O Si Si Si O O O O Si O O O O O O O O O O Si Si O O O Si Si O Si O O Si O O O Si Si Si O Si O O Si O O O O O O O O Si O Si O O Si Si O Si O Si Si O Si O O O Hf O O Hf O O Hf O O O Hf O O Hf Hf Hf O O Hf Hf O O O Hf Hf O O O O O O O Hf O Hf Hf Hf O O O O O O O Hf O O Hf O O Hf O Hf O O O Hf Hf O Hf O O O O O O O O Hf Hf O O Ti In O In O O O Ti O Ti O Ti Ti O O O O Ti O O O O", "tags": "10011101101011011000001010011010111000100000101001110010001011000011011122122111111212222111221121222212211112121222111122112111111121211222212111111111111111111111111", "positions_angstrom": [[10.28, 0.345, 14.846], [8.244, 7.063, 5.159], [1.873, 1.411, 6.978], [4.915, 4.615, 12.044], [0.296, 5.525, 14.175], [2.298, 5.965, 10.087], [1.326, 9.439, 7.247], [7.244, 6.079, 10.928], [10.332, 2.989, 9.54], [7.905, 9.722, 8.454], [6.773, 1.078, 11.901], [9.821, 8.393, 6.437], [4.705, 10.24, 15.73], [10.111, 0.336, 12.265], [4.308, 3.884, 6.367], [2.512, 9.622, 9.669], [6.011, 2.387, 9.751], [9.495, 9.501, 8.784], [7.973, 9.884, 5.244], [5.726, 4.216, 5.644], [7.394, 2.097, 5.511], [3.8, 10.243, 7.472], [8.466, 2.045, 13.484], [7.485, 3.846, 7.561], [7.383, 5.857, 9.324], [7.238, 3.66, 5.948], [0.405, 1.994, 6.728], [0.267, 2.663, 13.536], [8.649, 6.231, 11.645], [1.698, 5.361, 7.714], [5.078, 7.546, 12.228], [2.68, 9.256, 8.095], [3.987, 3.995, 10.582], [3.354, 9.895, 11.049], [9.745, 2.421, 10.941], [7.784, 0.582, 7.574], [1.443, 4.853, 6.184], [3.001, 4.612, 5.673], [4.625, 0.325, 10.706], [8.394, 4.509, 5.169], [8.338, 4.94, 8.418], [3.43, 1.327, 7.368], [1.965, 6.646, 8.653], [0.536, 7.417, 8.71], [3.217, 0.312, 15.59], [4.382, 4.26, 7.971], [9.457, 4.315, 9.369], [0.031, 8.687, 7.84], [7.431, 8.528, 7.416], [3.945, 8.521, 11.655], [2.123, 9.838, 14.816], [6.279, 7.37, 11.133], [0.649, 3.451, 6.091], [0.347, 5.81, 5.38], [6.978, 10.173, 9.716], [4.195, 2.248, 6.28], [9.213, 5.822, 5.695], [9.158, 5.789, 7.322], [6.113, 0.858, 10.458], [9.852, 1.128, 5.847], [4.336, 6.087, 12.324], [9.789, 1.883, 12.469], [8.248, 0.815, 6.02], [3.086, 7.684, 8.035], [8.273, 8.459, 6.0], [10.147, 2.132, 8.123], [2.265, 4.461, 10.694], [4.67, 3.176, 9.221], [3.798, 1.894, 8.84], [7.06, 1.15, 13.48], [1.405, 3.411, 9.8], [6.414, 4.755, 11.47], [9.227, 0.921, 21.565], [5.303, 9.758, 22.266], [9.801, 5.728, 19.882], [4.029, 2.615, 23.464], [5.502, 6.078, 21.953], [8.002, 1.721, 16.42], [9.564, 7.841, 21.088], [10.328, 7.606, 18.901], [10.48, 1.058, 17.355], [3.124, 9.725, 19.271], [6.0, 4.583, 15.897], [2.923, 7.641, 23.21], [3.186, 1.826, 15.084], [1.135, 4.291, 21.77], [5.396, 2.545, 21.923], [7.856, 0.878, 23.101], [0.465, 6.288, 21.753], [10.476, 6.11, 17.251], [8.596, 7.394, 14.83], [4.533, 3.334, 15.226], [2.682, 4.294, 23.073], [3.484, 9.596, 23.658], [8.932, 3.69, 21.274], [7.256, 6.598, 20.893], [0.064, 2.489, 22.03], [1.498, 0.684, 18.869], [6.102, 8.027, 22.755], [6.951, 5.866, 23.451], [3.889, 4.198, 21.428], [6.417, 4.264, 21.546], [3.049, 1.867, 19.093], [8.817, 9.4, 23.064], [1.228, 8.236, 22.3], [8.531, 6.15, 16.551], [7.951, 3.089, 18.763], [1.82, 5.103, 17.054], [8.039, 4.931, 19.873], [8.078, 7.5, 22.625], [2.88, 4.711, 15.071], [9.225, 2.548, 23.583], [0.605, 8.375, 12.907], [1.552, 2.624, 23.635], [1.653, 6.05, 23.514], [1.207, 0.632, 22.095], [5.576, 2.292, 16.823], [4.687, 0.616, 19.484], [8.655, 4.138, 16.035], [5.589, 9.38, 20.247], [10.314, 9.728, 21.502], [3.956, 7.668, 21.552], [8.44, 9.914, 19.509], [3.651, 3.861, 19.359], [6.24, 10.435, 23.841], [5.144, 5.994, 17.375], [0.221, 8.682, 17.146], [0.316, 1.941, 19.924], [1.593, 7.035, 19.896], [3.494, 7.717, 19.383], [9.791, 2.299, 15.555], [5.26, 7.839, 18.249], [7.989, 4.192, 22.948], [0.818, 3.527, 15.939], [6.52, 0.817, 21.537], [6.071, 0.29, 18.114], [4.65, 5.747, 19.52], [6.75, 2.631, 23.431], [9.381, 5.924, 22.961], [3.906, 0.819, 21.587], [4.108, 5.906, 23.472], [6.946, 8.964, 18.579], [2.782, 1.015, 23.234], [2.347, 0.233, 17.0], [7.234, 9.424, 16.552], [0.674, 10.089, 16.255], [8.898, 1.35, 19.198], [3.933, 4.254, 17.348], [9.755, 6.921, 13.14], [7.22, 10.234, 14.247], [8.387, 7.458, 18.17], [3.085, 6.728, 17.506], [6.34, 0.613, 16.149], [1.813, 4.348, 18.816], [0.968, 10.036, 13.205], [5.272, 2.553, 19.862], [7.122, 3.384, 16.992], [6.972, 8.354, 14.977], [6.504, 7.019, 16.122], [6.029, 1.861, 14.486], [7.114, 5.221, 18.006], [0.52, 9.557, 19.644], [1.408, 4.204, 14.063], [2.371, 0.065, 12.118], [5.748, 7.968, 13.626], [4.682, 3.606, 13.203], [1.967, 4.389, 12.235]]}, "structure_after_r2SCAN": {"cell_angstrom": [10.5, 10.5, 29.0], "elements": "O O O Si O O O Si Si Si O O O O Si O O O O O O O O O O Si Si O O O Si Si O Si O O Si O O O Si Si Si O Si O O Si O O O O O O O O Si O Si O O Si Si O Si O Si Si O Si O O O Hf O O Hf O O Hf O O O Hf O O Hf Hf Hf O O Hf Hf O O O Hf Hf O O O O O O O Hf O Hf Hf Hf O O O O O O O Hf O O Hf O O Hf O Hf O O O Hf Hf O Hf O O O O O O O O Hf Hf O O Ti In O In O O O Ti O Ti O Ti Ti O O O O Ti O O O O", "tags": "10011101101011011000001010011010111000100000101001110010001011000011011122122111111212222111221121222212211112121222111122112111111121211222212111111111111111111111111", "positions_angstrom": [[10.373, 0.012, 14.635], [8.244, 7.063, 5.159], [1.873, 1.411, 6.978], [4.928, 4.534, 12.013], [0.305, 5.286, 14.16], [2.31, 5.953, 10.075], [1.326, 9.439, 7.247], [7.226, 6.043, 10.894], [10.347, 2.987, 9.523], [7.905, 9.722, 8.454], [6.872, 1.019, 11.812], [9.821, 8.393, 6.437], [4.8, 9.916, 15.533], [10.126, 0.143, 12.062], [4.308, 3.884, 6.367], [2.52, 9.619, 9.663], [6.023, 2.364, 9.717], [9.495, 9.501, 8.784], [7.973, 9.884, 5.244], [5.726, 4.216, 5.644], [7.394, 2.097, 5.511], [3.8, 10.243, 7.472], [8.575, 1.813, 13.433], [7.485, 3.846, 7.561], [7.354, 5.848, 9.285], [7.238, 3.66, 5.948], [0.405, 1.994, 6.728], [0.392, 2.377, 13.43], [8.638, 6.192, 11.586], [1.698, 5.361, 7.714], [5.048, 7.456, 12.178], [2.68, 9.256, 8.095], [3.994, 3.966, 10.543], [3.377, 9.869, 11.036], [9.796, 2.364, 10.905], [7.784, 0.582, 7.574], [1.443, 4.853, 6.184], [3.001, 4.612, 5.673], [4.639, 0.313, 10.704], [8.394, 4.509, 5.169], [8.338, 4.94, 8.418], [3.43, 1.327, 7.368], [1.965, 6.646, 8.653], [0.536, 7.417, 8.71], [3.305, -0.031, 15.392], [4.382, 4.26, 7.971], [9.446, 4.302, 9.374], [0.031, 8.687, 7.84], [7.431, 8.528, 7.416], [3.943, 8.479, 11.627], [2.213, 9.509, 14.602], [6.235, 7.311, 11.069], [0.649, 3.451, 6.091], [0.347, 5.81, 5.38], [6.938, 10.126, 9.674], [4.195, 2.248, 6.28], [9.213, 5.822, 5.695], [9.158, 5.789, 7.322], [6.12, 0.832, 10.422], [9.852, 1.128, 5.847], [4.311, 5.994, 12.269], [9.86, 1.683, 12.368], [8.248, 0.815, 6.02], [3.086, 7.684, 8.035], [8.273, 8.459, 6.0], [10.147, 2.132, 8.123], [2.282, 4.436, 10.648], [4.686, 3.164, 9.206], [3.798, 1.894, 8.84], [7.156, 0.933, 13.388], [1.422, 3.417, 9.722], [6.42, 4.706, 11.432], [9.332, 0.493, 21.389], [5.408, 9.329, 22.089], [9.902, 5.32, 19.698], [4.134, 2.187, 23.287], [5.607, 5.65, 21.777], [8.084, 1.371, 16.237], [9.668, 7.423, 20.907], [10.421, 7.228, 18.742], [10.587, 0.699, 17.14], [3.192, 9.324, 19.086], [6.111, 4.236, 15.725], [3.028, 7.212, 23.033], [3.275, 1.498, 14.928], [1.24, 3.863, 21.594], [5.501, 2.116, 21.747], [7.961, 0.45, 22.925], [0.57, 5.859, 21.577], [10.588, 5.772, 17.106], [8.724, 7.14, 14.686], [4.587, 3.024, 15.122], [2.787, 3.866, 22.896], [3.588, 9.167, 23.482], [9.035, 3.266, 21.094], [7.368, 6.176, 20.716], [0.169, 2.061, 21.854], [1.591, 0.275, 18.672], [6.207, 7.598, 22.578], [7.056, 5.437, 23.274], [3.994, 3.77, 21.251], [6.522, 3.835, 21.37], [3.134, 1.467, 18.924], [8.922, 8.971, 22.887], [1.333, 7.807, 22.124], [8.664, 5.819, 16.353], [8.065, 2.704, 18.577], [1.908, 4.753, 16.953], [8.15, 4.527, 19.693], [8.182, 7.071, 22.448], [2.933, 4.435, 14.958], [9.33, 2.12, 23.406], [0.721, 8.165, 12.636], [1.656, 2.196, 23.459], [1.758, 5.621, 23.338], [1.312, 0.204, 21.918], [5.678, 1.959, 16.71], [4.757, 0.208, 19.308], [8.769, 3.792, 15.874], [5.664, 8.962, 20.055], [10.419, 9.3, 21.325], [4.061, 7.24, 21.375], [8.51, 9.529, 19.328], [3.779, 3.453, 19.182], [6.345, 10.007, 23.664], [5.264, 5.637, 17.21], [0.339, 8.339, 16.98], [0.418, 1.531, 19.742], [1.693, 6.654, 19.704], [3.6, 7.326, 19.216], [9.888, 1.962, 15.432], [5.353, 7.476, 18.039], [8.094, 3.763, 22.772], [0.899, 3.218, 15.822], [6.625, 0.388, 21.36], [6.136, -0.097, 17.929], [4.783, 5.352, 19.343], [6.855, 2.202, 23.255], [9.486, 5.496, 22.784], [4.011, 0.39, 21.411], [4.212, 5.478, 23.296], [7.038, 8.587, 18.392], [2.887, 0.586, 23.057], [2.448, -0.137, 16.804], [7.351, 9.098, 16.38], [0.777, 9.72, 16.042], [8.99, 0.966, 19.072], [4.039, 3.885, 17.167], [9.912, 6.708, 13.02], [7.316, 9.993, 14.094], [8.493, 7.095, 17.978], [3.198, 6.35, 17.358], [6.414, 0.297, 16.003], [1.938, 3.952, 18.689], [0.982, 9.834, 13.036], [5.37, 2.126, 19.689], [7.23, 3.049, 16.821], [7.074, 8.059, 14.844], [6.643, 6.666, 15.936], [6.081, 1.608, 14.358], [7.236, 4.859, 17.824], [0.585, 9.173, 19.467], [1.445, 3.969, 13.991], [2.393, 0.057, 12.084], [5.738, 7.8, 13.577], [4.713, 3.461, 13.111], [1.955, 4.304, 12.171]]}, "run_times": ["melt and quench of 2 cells with the learned potential PET-MAD, 64 runs (167 atoms): 2,274 to 6,223 s each on 4 vCPUs (AMD EPYC, Intel Xeon).", "r²SCAN relaxation, 128 runs (167 atoms): 106 to 886 s each on 16 vCPUs (AMD EPYC, Intel Xeon).", "HSE06 single point, 4 runs (167 atoms): 436 to 831 s each on 16 vCPUs (AMD EPYC, Intel Xeon)."]}